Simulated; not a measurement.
{"formula": "RbFeF4", "space_group": "P4/mmm", "property": "lattice thermal conductivity", "of": {"temperature_K": 300}, "method": {"name": "harmonic phonons by finite displacements in r²SCAN+U", "program": "Our DFT code for the forces and phonopy 4.13 for the interpolation, with our own scripts for the force constants and sums", "known_error": "In our tests of r²SCAN, 11 of 136 crystals with a measured structure had an imaginary mode, and in 7 crystals whose lowest mode was at 20i to 73i cm⁻¹, VASP's lay within 9 cm⁻¹ of it."}, "notes": ["The remaining notes are on the crystal's structure and ground state.", "A real form can lie above another if it is made at high pressure or temperature. DFT can also misrank two forms, as r²SCAN puts rutile above anatase, and hcp Co above bcc.", "In our tests on five chlorides and bromides, the gap in r²SCAN with a U was up to 1.5 eV too narrow. We have tested no fluoride, whose gap may be several eV too narrow.", "r²SCAN+U can choose the wrong magnetic order, or give one to a crystal that really has none."], "caution": "Some of these results are doubtful; see the notes after them.", "values": {"conductivity_W_per_m_K": null}, "structure": {"cell": {"a": 3.888, "c": 6.427}, "sites": [["Rb", "1a", 0, 0, 0], ["Fe", "1d", 0.5, 0.5, 0.5], ["F", "2e", 0, 0.5, 0.5], ["F", "2h", 0.5, 0.5, 0.2058]], "relaxed_in": "r²SCAN+U (U = 2.5 eV on Fe)", "starting_structure": "a calculated one from the Materials Project"}, "ground_state": {"method": "r²SCAN+U", "program": "our DFT code", "energy_above_hull_meV_per_atom": 18, "magnetic_order": "antiferromagnetic"}, "notes_on_the_results": {"notes": ["No conductivity was calculated, since the Boltzmann equation needs every phonon to be real.", "There are imaginary modes at 3 of the 7 wavevectors that were calculated. The lowest calculated mode is 87i cm⁻¹ at M. It has 100% of its kinetic energy on F, and moves the atoms mostly perpendicular to c. F moves furthest. So the crystal would distort at 0 K, unless zero-point motion prevents it. Heat can make such a structure stable, which harmonic phonons can't show.", "The remaining notes are on the crystal's structure and ground state.", "The crystal lies 18 meV per atom above another structure of this formula, a measured one (COD 1000439) in space group Pbcm."]}, "run_times": {"this_property": ["Our DFT code, r²SCAN+U single point (12 atoms, 72 k-points, spin-polarised): 18 s on 4 vCPUs (Intel Xeon).", "Our DFT code, r²SCAN+U single point, 28 runs (spin-polarised): from 8 s (12 atoms, 72 k-points) to 44 s (24 atoms, 36 k-points) on 16 vCPUs (Intel Xeon), summing to 8.1 min.", "Our DFT code, PBEsol+U single point, 2 runs (12 atoms, spin-polarised): 6 s (75 k-points) and 8 s (200 k-points) on 4 vCPUs (Intel Xeon).", "Our DFT code, PBEsol+U relaxation (12 atoms, 75 k-points, spin-polarised, 5 steps): 11 s on 4 vCPUs (Intel Xeon).", "Our DFT code, PBEsol+U single point with band energies, 2 runs (12 atoms, 200 k-points, spin-polarised): 9 s (bands at 8 k-points) and 14 s (bands at 35 k-points) on 4 vCPUs (Intel Xeon).", "Our DFT code, PBEsol+U DFPT permittivity and Born charges with their ground state (12 atoms, 75 k-points, further k-points of its own for the field's response, spin-polarised): 16 s on 16 vCPUs (Intel Xeon).", "phonopy, phonon spectrum and thermal properties from given force constants (6 atoms): 2 s on 4 vCPUs (AMD EPYC).", "phonopy, phonon density of states from given force constants (6 atoms): 2 s on 4 vCPUs (AMD EPYC).", "Together these used 2.3 vCPU-hours."]}}